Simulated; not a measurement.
{"formula": "Ca3GeAs4", "space_group": "Pnma", "property": "relaxed structure and formation energy", "method": {"name": "r²SCAN+rVV10", "program": "dft"}, "notes": ["A learned potential took the relaxation's first steps, and DFT finished it. No distortion of lower symmetry was looked for, except any that an order of spins or orbitals brings, so the crystal may be unstable against one.", "The hull is built from a list of measured and predicted phases of these elements, in the same method. Most of those were relaxed by a learned potential and then loosely by DFT, which in a few left the potential's cell as it was.", "A label such as Ca1 counts that element's sites, in the structure's order.", "Our list of phases has no other structure of this formula, so none was compared."], "caution": "Some of these results are doubtful; see the notes after them.", "values": {"formation_energy_eV_per_atom": -0.909, "energy_above_hull_meV_per_atom": 110, "cohesive_energy_eV_per_atom": 3.78, "band_gap_eV": 0.81, "gap_is_direct": false, "least_direct_gap_eV": 0.87, "density_g_per_cm3": 4.18, "volume_Å3_per_atom": 24.45, "magnetic_order": "none", "dimensions_of_bonding": 3, "is_polar": false, "nearest_neighbours_Å": {"Ge–As": 2.36, "Ca–As": 2.88}, "neighbours": {"Ca1": "7 As at 2.88 to 3.23 Å", "Ca2": "7 As at 2.92 to 3.55 Å and 2 Ge at 3.49 and 3.59 Å [1 more As at 3.95 Å]", "Ge": "4 As (1 at 2.36, 1 at 2.42 and 2 at 2.45 Å) [GeAs₄, with angles of 93, 113, 114 and 125°]", "As1": "1 Ge at 2.42 Å and 6 Ca at 2.99 to 3.55 Å", "As2": "1 Ge at 2.36 Å and 5 Ca (1 at 2.88, 2 at 2.92 and 2 at 2.94 Å)", "As3": "1 Ge at 2.45 Å, 1 As at 2.49 Å (Ge–As–As 117°) and 5 Ca at 3.05 to 3.43 Å"}, "shortest_distances_of_other_pairs_Å": {"Ca–Ge": 3.38, "Ca–Ca": 3.82}, "lowest_mixture_of_other_formulas": [{"formula": "Ca3Ge2As4", "space_group": "P2_1/c", "share_of_atoms": 0.562, "formation_energy_eV_per_atom": -0.94, "structure_is_from": "the Materials Project"}, {"formula": "Ca2As3", "space_group": "P2/c", "share_of_atoms": 0.312, "formation_energy_eV_per_atom": -1.051, "structure_is_from": "the Materials Project"}, {"formula": "CaAs", "space_group": "P-62m", "share_of_atoms": 0.125, "formation_energy_eV_per_atom": -1.292, "structure_is_from": "the Materials Project"}], "energy_above_that_mixture_meV_per_atom": 110}, "structure": {"cell": {"a": 8.044, "b": 10.264, "c": 9.476}, "sites": [["Ca", "4c", 0.1547, 0.25, 0.0871], ["Ca", "8d", 0.0449, 0.5529, 0.3106], ["Ge", "4c", 0.2632, 0.25, 0.5433], ["As", "4c", 0.0249, 0.25, 0.3875], ["As", "4c", 0.1917, 0.25, 0.7845], ["As", "8d", 0.1379, 0.5383, 0.9573]], "relaxed_in": "r²SCAN+rVV10", "before_relaxation": {"source": "a calculated one from the Alexandria database", "space_group": "Pnma", "cell": {"a": 8.164, "b": 10.32, "c": 9.6}, "sites": [["Ca", "4c", 0.1557, 0.25, 0.0895], ["Ca", "8d", 0.0448, 0.554, 0.3122], ["Ge", "4c", 0.2649, 0.25, 0.5438], ["As", "4c", 0.0254, 0.25, 0.3881], ["As", "4c", 0.1903, 0.25, 0.7864], ["As", "8d", 0.1377, 0.5372, 0.9553]]}}, "notes_on_the_results": {"notes": ["Through its 7 As, Ca1 shares faces with 6 Ca, edges with 2 Ca and 1 Ge, and corners with 8 Ca and 5 Ge. Through its 7 As, Ca2 shares faces with 4 Ca, edges with 4 Ca and 3 Ge, and corners with 10 Ca and 1 Ge. Through its 4 As, Ge shares edges with 7 Ca, and corners with 7 Ca.", "The formation energy is relative to fcc Ca, diamond Ge and grey As.", "No moments survive from a start with parallel spins.", "The band gap is indirect, from a point near k = (0.33, 0, 0) to Γ. At their nearest, the two edges' k-points lie 0.26 Å⁻¹ apart. The least direct gap lies at Γ. Here k is in the reciprocal axes of the conventional cell.", "At its size, the gap in r²SCAN+rVV10 is typically 20 to 40% too narrow, by our tests, and can be under half the real one."], "on_the_method": {"known_error": "On compounds with a large volume per atom in our tests, it missed measured formation enthalpies by 0.06 eV per atom and volumes by 1.7% on average. Its competing phases and elements may have used any of our builds. Put on one zero, their energies agreed within 0.13 meV per atom in nine of ten, but about one magnetic run in fifty ended in another state."}}, "run_times": {"relaxation_and_ground_state": ["The learned potential PET-MAD, first guess at the structure, which DFT may not use (32 atoms): 13 s on 4 vCPUs (AMD EPYC).", "r²SCAN+rVV10 single point, 2 runs (32 atoms): 32 s (3×3×3 k-mesh, spin-polarised) and 40 s (54 k-points) on 16 vCPUs (Intel Xeon).", "r²SCAN+rVV10 relaxation (32 atoms, 24 k-points, 7 steps): 48 s on 16 vCPUs (Intel Xeon).", "r²SCAN+rVV10 single point with band energies, 2 runs (32 atoms, 36 k-points): 20 s (bands at 11 k-points) and 64 s (bands at 56 k-points) on 16 vCPUs (Intel Xeon).", "Together these used 55 vCPU-minutes."]}}